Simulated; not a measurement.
{"formula": "RbCoMnCl6", "space_group": "P1", "property": "effective masses", "method": {"name": "r²SCAN+U+rVV10 without spin–orbit coupling or phonons, as the bare bands' conductivity masses, averaged over each edge's carriers at 300 K", "program": "The DFT code and BoltzTraP2 26.3.1"}, "notes": ["A carrier's mass is the harmonic mean over directions.", "The distance to the next band is the least at one k-point, among the states within 0.1 eV of the edge.", "The moments are held in their order, which a real crystal may have lost at 300 K. Another order, even of nearly the same energy, can halve or double a heavy mass.", "Values are capped at 50 mₑ. A heavier mass is only rough, and the interpolation's noise can make it far too light.", "These masses can depend strongly on the U, and with the same U two codes differed by a quarter in one of our tests. Real carriers in such a crystal may hop as small polarons, which are left out.", "The remaining notes are on the crystal's structure and ground state.", "In our tests on five chlorides and bromides, the gap in r²SCAN with a U was up to 1.5 eV too narrow.", "r²SCAN+U+rVV10 can choose the wrong magnetic order, or give one to a crystal that really has none."], "caution": "Some of these results are doubtful; see the notes after them.", "structure": {"cell": {"a": 6.189, "b": 6.175, "c": 7.291, "alpha": 91.13, "beta": 88.47, "gamma": 62.84}, "sites": [["Rb", "1a", 0, 0, 0], ["Co", "1a", 0.3338, 0.3255, 0.5023], ["Mn", "1a", 0.676, 0.6736, 0.4989], ["Cl", "1a", 0.0089, 0.3805, 0.7062], ["Cl", "1a", 0.3745, 1.0098, 0.2948], ["Cl", "1a", 0.3819, 0.6457, 0.6855], ["Cl", "1a", 0.6443, 0.3811, 0.3135], ["Cl", "1a", 0.6467, 1.0044, 0.6777], ["Cl", "1a", 1.0043, 0.6396, 0.3192]], "relaxed_in": "r²SCAN+U+rVV10 (U = 2.3 eV on Co and 1.7 eV on Mn)", "starting_structure": "a calculated one from the Alexandria database"}, "values": {"electron_mass_mₑ": 10, "electron_masses_by_direction_mₑ": {"along [110]": 4.5, "at 10° from [1−1−1]": 17, "at 17° from [1−11]": "over 50"}, "electron_density_of_states_mass_mₑ": 8.2, "effective_density_of_conduction_states_at_300_K_per_cm3": 5.8e+20, "distance_to_the_next_conduction_band_of_its_spin_eV": 2.25, "hole_mass_mₑ": 8.7, "hole_masses_by_direction_mₑ": {"at 4° from [1−10]": 3.1, "at 4° from the normal to the ab plane": "over 50", "along [110]": "over 50"}, "hole_density_of_states_mass_mₑ": 8.2, "effective_density_of_valence_states_at_300_K_per_cm3": 5.9e+20, "distance_to_the_next_valence_band_of_its_spin_eV": 0.22}, "ground_state": {"method": "r²SCAN+U+rVV10", "program": "dft", "energy_above_hull_meV_per_atom": 55, "magnetic_order": "antiferromagnetic"}, "notes_on_the_results": {"notes": ["Electrons: 4.49 mₑ along [110], 16.8 at 10° from [1−1−1] and 81 at 17° from [1−11], with a harmonic mean of 10.2. Their density-of-states mass, with all bands and valleys, is 8.16 mₑ. At the edge's own wavevector, the next band of its spin lies 2.37 eV higher. Among the states within 0.1 eV of the edge, that vertical distance falls to about 2.25 eV.", "Holes: 3.13 mₑ at 4° from [1−10], 65 at 4° from the normal to the ab plane and 90 along [110], with a harmonic mean of 8.68. Their density-of-states mass, with all bands and valleys, is 8.22 mₑ. At the edge's own wavevector, the next band of its spin lies 0.41 eV lower. Among the states within 0.1 eV of the edge, that vertical distance falls to about 0.22 eV.", "The gap of these bands, 0.76 eV, is well under HSE06's, 1.81, but HSE06 can overstate the gaps of such compounds, so either may be the nearer.", "The magnetic cell is twice as large as the crystal's primitive cell. That folds the bands, so the next band can be the same one, brought from another wavevector.", "The remaining notes are on the crystal's structure and ground state.", "The crystal's relaxation moved far from the starting structure.", "The crystal's structure is within 0.1 Å of space group C2."], "on_the_method": {"known_error": "We have no test on magnets or on bands as narrow as its electrons' and holes', whose masses depend strongly on the functional and the U, and whose real carriers often hop as small polarons."}}, "run_times": {"this_property": ["r²SCAN+U+rVV10 single point with band energies, 4 runs (18 atoms, 84 k-points, spin-polarised): from 99 s (bands at 58 k-points) to 5.9 min (bands at 298 k-points) on 16 vCPUs (Intel Xeon), summing to 16 min.", "BoltzTraP2, band interpolation and Boltzmann transport (18 atoms, 10 bands, 320 irreducible k-points): 4 s on 4 vCPUs (AMD EPYC).", "Together these used 4.3 vCPU-hours."]}}